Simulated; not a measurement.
{"material": "amorphous Ti₀.₈Lu₀.₂O₁.₉ on GaN", "family": "amorphous insulators on GaN and silicon carbide", "design": {"channel": "GaN", "host": "Ti", "guest": "Lu", "share": 0.2, "nitrogen": 0}, "what": "one cell of amorphous Ti₀.₈Lu₀.₂O₁.₉", "formula": "Lu8Ti32O76", "method": "Quenched from the melt with the learned potential PET-MAD, which also gave the vibrations, and relaxed with its cell in r²SCAN (our DFT code). The gap with vibrations is from one snapshot, so its difference from the gap at rest is noisy. A gap is at Γ. It passes over one filled level for every 20 anions, and up to as many empty ones that are spread over fewer than ten atoms. Our DFT code is version 0.2.0, and VASP is version 6.6.1, in our patched build r10. PET-MAD gives forces in two ways, as the gradient of its energy and by a quicker direct prediction, which needn't agree with it. This cell was quenched with the gradient, and the glasses in the method's own check against measurements with the direct forces. The optical permittivity is from r²SCAN in VASP.", "check_against_measurements": {"summary": "Barriers for holes were compared with 18 photoemission values from three groups, mostly of simple oxides on GaN. A change of insulator within one group's values was 0.63 eV off, against 1.03 eV for predicting no change, but among the metal oxides alone it was hardly better than predicting no change. Barriers for electrons failed the same check (1.6 eV off, no better than no change), and oxynitrides, the interface's own dipole and the other properties are unchecked.", "properties": {"barrier for holes": {"bar": "missed, with an error in a change of 0.63 eV, where 0.5 was allowed and predicting no change gives 1.03", "least_change_taken_as_resolved": "0.65 eV"}}, "failed": {"barrier for electrons": "an error in a change of 1.63 eV, against a bar of 0.50 and 1.60 for predicting no change"}}, "known_limit": "Against 12 measured cases on GaN and SiC, ten of this method's conduction edges were within about 0.8 eV, as often high as low. MgO's was about 3 eV too low, and that of an oxide of Al and Ti 1.5 eV too high. So a change in the barrier for electrons between insulators was no better than predicting none.", "caveats": ["By our own rule, a cell is partly crystallised if its cations' strongest Bragg peak is over half a perfect crystal's. Glassy ones have 0.15 to 0.4 of it, and some lie between.", "The hybrid's gaps of these glasses can miss those of real films by about 2 eV either way. Silica's is 9.9 eV against a measured 8.9 (Afanas'ev and Stesmans, 2000), and MgO's barriers on GaN are 2.3 eV for holes and 0.1 for electrons, against a measured 1.2 and 2.8 (Supardan and colleagues, 2019)."], "quench_ps": 14.4, "partly_crystallised": false, "density_g_cm3": 4.564, "optical_permittivity_zz": 4.619, "gap_ev": {"r2scan": 3.219, "hse06": 4.459, "dielectric_dependent_pbe0": 4.905, "dielectric_dependent_pbe0_with_vibrations": 4.565}, "cations": {"Lu": {"anions_around": 6.5, "median_bond_angstrom": 2.255}, "Ti": {"anions_around": 5.312, "median_bond_angstrom": 1.9}}, "largest_force_left_ev_angstrom": 0.029, "structure_from_learned_potential": {"lattice_angstrom": [[11.502, 0.0, 0.0], [0.0, 11.502, 0.0], [0.0, 0.0, 11.502]], "sites_fractional": [["Lu", 0.6607, 0.0664, 0.7162], ["O", 0.5109, 0.2553, 0.9877], ["O", 0.7354, 0.6739, 0.6669], ["O", 0.0914, 0.915, 0.6815], ["O", 0.4538, 0.9321, 0.9108], ["O", 0.1446, 0.5257, 0.4008], ["Ti", 0.7719, 0.7648, 0.798], ["Lu", 0.8853, 0.3208, 0.1723], ["O", 0.2582, 0.7365, 0.3346], ["Ti", 0.0481, 0.1719, 0.3937], ["O", 0.6506, 0.8641, 0.8132], ["O", 0.3484, 0.1548, 0.8496], ["Ti", 0.4237, 0.2065, 0.6903], ["Ti", 0.263, 0.6092, 0.9213], ["O", 0.602, 0.9058, 0.3377], ["O", 0.6187, 0.7275, 0.0121], ["O", 0.5925, 0.4599, 0.4077], ["Ti", 0.9413, 0.9597, 0.6364], ["O", 0.5793, 0.4883, 0.6611], ["O", 0.478, 0.0365, 0.7055], ["Ti", 0.4444, 0.5454, 0.735], ["Lu", 0.9191, 0.1824, 0.8395], ["O", 0.2374, 0.8701, 0.1599], ["O", 0.8509, 0.6004, 0.0917], ["Lu", 0.7405, 0.4945, 0.7712], ["Ti", 0.1208, 0.6239, 0.6711], ["O", 0.8968, 0.8554, 0.7829], ["O", 0.9091, 0.2486, 0.465], ["O", 0.0334, 0.6547, 0.2309], ["O", 0.3951, 0.5098, 0.8828], ["O", 0.8631, 0.8526, 0.5445], ["O", 0.7243, 0.1243, 0.8858], ["O", 0.8974, 0.4458, 0.3066], ["O", 0.1779, 0.449, 0.8779], ["Ti", 0.3347, 0.9223, 0.0391], ["Ti", 0.3481, 0.1998, 0.9967], ["O", 0.5155, 0.1454, 0.2984], ["O", 0.8803, 0.0391, 0.3639], ["O", 0.6961, 0.1101, 0.5363], ["Ti", 0.5223, 0.4979, 0.2641], ["Ti", 0.9372, 0.9139, 0.2804], ["O", 0.1947, 0.0756, 0.404], ["Ti", 0.4764, 0.424, 0.0216], ["O", 0.0725, 0.2555, 0.7629], ["O", 0.7223, 0.2875, 0.0681], ["O", 0.6717, 0.5528, 0.194], ["Ti", 0.6622, 0.529, 0.5259], ["Lu", 0.8342, 0.6188, 0.2793], ["O", 0.3572, 0.7332, 0.975], ["O", 0.0175, 0.1933, 0.24], ["Lu", 0.3566, 0.6921, 0.1749], ["Ti", 0.5799, 0.764, 0.399], ["Ti", 0.1773, 0.0054, 0.5679], ["Ti", 0.5192, 0.9842, 0.2262], ["O", 0.932, 0.2086, 0.0269], ["Ti", 0.6953, 0.5912, 0.0376], ["O", 0.8342, 0.8057, 0.2639], ["O", 0.1217, 0.307, 0.4274], ["Ti", 0.0399, 0.107, 0.0647], ["Ti", 0.1085, 0.6756, 0.3751], ["Ti", 0.8602, 0.6984, 0.5589], ["O", 0.9657, 0.656, 0.6729], ["Ti", 0.1547, 0.381, 0.0381], ["O", 0.4243, 0.1882, 0.5305], ["O", 0.1718, 0.2156, 0.0266], ["O", 0.3333, 0.3424, 0.7031], ["O", 0.5686, 0.239, 0.7511], ["O", 0.0225, 0.7332, 0.9909], ["O", 0.3612, 0.5071, 0.2947], ["O", 0.5115, 0.6774, 0.7872], ["O", 0.9991, 0.9753, 0.1486], ["O", 0.2638, 0.0826, 0.6673], ["O", 0.4599, 0.861, 0.1372], ["O", 0.2002, 0.5817, 0.0613], ["O", 0.3342, 0.8426, 0.7111], ["O", 0.3231, 0.2709, 0.3216], ["Ti", 0.3787, 0.1442, 0.3863], ["O", 0.1586, 0.3954, 0.1969], ["O", 0.7937, 0.3322, 0.8295], ["Ti", 0.3302, 0.7631, 0.5791], ["Ti", 0.6207, 0.2153, 0.1787], ["O", 0.0262, 0.0627, 0.539], ["O", 0.5091, 0.6792, 0.2945], ["O", 0.5276, 0.3621, 0.1805], ["O", 0.9496, 0.6359, 0.4422], ["O", 0.8015, 0.4761, 0.5698], ["O", 0.2369, 0.944, 0.9122], ["O", 0.0728, 0.8593, 0.3589], ["O", 0.6189, 0.0653, 0.1292], ["O", 0.8563, 0.0685, 0.7046], ["O", 0.7826, 0.6321, 0.886], ["O", 0.1665, 0.6844, 0.8152], ["O", 0.4788, 0.7526, 0.521], ["O", 0.0064, 0.4401, 0.0426], ["Ti", 0.0151, 0.6114, 0.0771], ["Ti", 0.6684, 0.2624, 0.9125], ["O", 0.2735, 0.8925, 0.497], ["O", 0.6272, 0.4669, 0.9403], ["O", 0.3643, 0.0721, 0.0898], ["O", 0.323, 0.6035, 0.6565], ["Ti", 0.1746, 0.3636, 0.7422], ["O", 0.7402, 0.2312, 0.2845], ["Ti", 0.787, 0.1535, 0.4228], ["Ti", 0.524, 0.7877, 0.9016], ["Ti", 0.2363, 0.4043, 0.3261], ["Lu", 0.9785, 0.4298, 0.4691], ["O", 0.469, 0.5573, 0.1022], ["O", 0.7123, 0.6672, 0.4421], ["O", 0.0209, 0.0391, 0.9219], ["O", 0.1023, 0.4671, 0.6387], ["Lu", 0.0693, 0.8644, 0.8711], ["O", 0.3285, 0.362, 0.037], ["O", 0.1639, 0.7076, 0.5463], ["Ti", 0.232, 0.901, 0.3228], ["Ti", 0.3512, 0.9856, 0.7852], ["O", 0.3731, 0.9852, 0.317]]}, "structure_after_r2scan": {"lattice_angstrom": [[11.461, -0.288, -0.01], [-0.288, 11.485, 0.079], [-0.01, 0.079, 11.472]], "sites_fractional": [["Lu", 0.6575, 0.0617, 0.7167], ["O", 0.508, 0.261, 0.9842], ["O", 0.7368, 0.6759, 0.6806], ["O", 0.0861, 0.9097, 0.6832], ["O", 0.4553, 0.9384, 0.9059], ["O", 0.1449, 0.5256, 0.401], ["Ti", 0.7591, 0.7634, 0.8155], ["Lu", 0.8897, 0.3196, 0.1713], ["O", 0.2598, 0.7371, 0.3374], ["Ti", 0.0494, 0.1721, 0.3973], ["O", 0.6427, 0.8738, 0.7914], ["O", 0.3475, 0.158, 0.8463], ["Ti", 0.4278, 0.2141, 0.6899], ["Ti", 0.267, 0.6111, 0.9201], ["O", 0.6028, 0.9129, 0.3405], ["O", 0.646, 0.7375, 0.9735], ["O", 0.5894, 0.4503, 0.3994], ["Ti", 0.938, 0.9568, 0.6401], ["O", 0.5748, 0.4904, 0.6579], ["O", 0.4727, 0.0467, 0.7013], ["Ti", 0.4386, 0.5428, 0.7298], ["Lu", 0.9158, 0.1779, 0.8435], ["O", 0.2389, 0.8614, 0.1564], ["O", 0.8557, 0.5851, 0.0941], ["Lu", 0.7441, 0.4913, 0.7688], ["Ti", 0.1203, 0.6211, 0.6764], ["O", 0.8884, 0.8509, 0.7925], ["O", 0.9089, 0.2428, 0.4695], ["O", 0.0346, 0.6538, 0.2341], ["O", 0.3956, 0.5131, 0.8817], ["O", 0.8668, 0.847, 0.5442], ["O", 0.7193, 0.122, 0.8877], ["O", 0.8971, 0.4421, 0.3091], ["O", 0.1782, 0.4471, 0.8755], ["Ti", 0.3388, 0.9208, 0.0368], ["Ti", 0.3465, 0.2013, 0.9941], ["O", 0.5147, 0.1521, 0.3007], ["O", 0.876, 0.0336, 0.3663], ["O", 0.6905, 0.1064, 0.5355], ["Ti", 0.5247, 0.5038, 0.2578], ["Ti", 0.9361, 0.9103, 0.2886], ["O", 0.1961, 0.0821, 0.4079], ["Ti", 0.4778, 0.4291, 0.0177], ["O", 0.0743, 0.2488, 0.764], ["O", 0.7233, 0.2938, 0.068], ["O", 0.6706, 0.5661, 0.1902], ["Ti", 0.6583, 0.5169, 0.5205], ["Lu", 0.8356, 0.6136, 0.2811], ["O", 0.3643, 0.7354, 0.9728], ["O", 0.0177, 0.1934, 0.245], ["Lu", 0.3575, 0.6908, 0.1767], ["Ti", 0.5864, 0.7671, 0.401], ["Ti", 0.1751, 0.0007, 0.5646], ["Ti", 0.5184, 0.9894, 0.2306], ["O", 0.927, 0.1984, 0.0313], ["Ti", 0.7046, 0.5947, 0.028], ["O", 0.83, 0.8, 0.2678], ["O", 0.1233, 0.3095, 0.4327], ["Ti", 0.037, 0.1021, 0.0668], ["Ti", 0.1055, 0.6729, 0.3815], ["Ti", 0.8588, 0.693, 0.5681], ["O", 0.966, 0.6497, 0.6789], ["Ti", 0.1564, 0.379, 0.0378], ["O", 0.4242, 0.199, 0.5299], ["O", 0.169, 0.2144, 0.0271], ["O", 0.3379, 0.3511, 0.7043], ["O", 0.5732, 0.2465, 0.7514], ["O", 0.0241, 0.7306, 0.9973], ["O", 0.3611, 0.5141, 0.2886], ["O", 0.5052, 0.6816, 0.7778], ["O", 0.0023, 0.9703, 0.1563], ["O", 0.2592, 0.0813, 0.6659], ["O", 0.463, 0.8649, 0.1381], ["O", 0.2031, 0.5801, 0.0614], ["O", 0.3363, 0.8442, 0.709], ["O", 0.3243, 0.2769, 0.3212], ["Ti", 0.375, 0.1505, 0.3872], ["O", 0.1593, 0.3927, 0.1978], ["O", 0.7988, 0.3309, 0.8319], ["Ti", 0.3299, 0.7664, 0.5759], ["Ti", 0.6198, 0.223, 0.1827], ["O", 0.0244, 0.0582, 0.5399], ["O", 0.5143, 0.6834, 0.295], ["O", 0.5285, 0.3678, 0.1754], ["O", 0.9485, 0.6324, 0.4475], ["O", 0.7988, 0.4741, 0.5725], ["O", 0.237, 0.9389, 0.9105], ["O", 0.0734, 0.8573, 0.3635], ["O", 0.6155, 0.0746, 0.1301], ["O", 0.8536, 0.0641, 0.7071], ["O", 0.8005, 0.621, 0.8875], ["O", 0.1669, 0.6855, 0.8194], ["O", 0.479, 0.7574, 0.5179], ["O", 0.009, 0.4346, 0.0437], ["Ti", 0.0202, 0.6059, 0.0818], ["Ti", 0.6687, 0.2601, 0.9126], ["O", 0.2744, 0.8955, 0.4947], ["O", 0.6291, 0.4717, 0.9367], ["O", 0.3623, 0.0724, 0.0859], ["O", 0.3172, 0.6043, 0.6558], ["Ti", 0.1762, 0.3627, 0.7405], ["O", 0.7432, 0.2318, 0.2856], ["Ti", 0.7853, 0.1475, 0.4218], ["Ti", 0.523, 0.7961, 0.8862], ["Ti", 0.2367, 0.4072, 0.3277], ["Lu", 0.9766, 0.4262, 0.4728], ["O", 0.4726, 0.564, 0.0964], ["O", 0.7101, 0.6617, 0.4499], ["O", 0.019, 0.0347, 0.9245], ["O", 0.0991, 0.4642, 0.6404], ["Lu", 0.0656, 0.8609, 0.8727], ["O", 0.3285, 0.3625, 0.0351], ["O", 0.1612, 0.7082, 0.5491], ["Ti", 0.2315, 0.8963, 0.318], ["Ti", 0.3457, 0.9885, 0.7822], ["O", 0.3685, 0.9917, 0.3132]]}, "run_times": ["r²SCAN and HSE06 on the channel's crystal in our DFT code (4 atoms): 11 s on 16 vCPUs (Intel Xeon).", "melt and quench of the insulator on the channel with PET-MAD, 10 runs (293 atoms): 819 to 1,983 s each on 16 vCPUs (AMD EPYC, Intel Xeon).", "r²SCAN relaxation of the stack in our DFT code, 10 runs (383 atoms): 527 to 1,035 s each on 16 vCPUs (Intel Xeon).", "melt, quench and vibrations of the glass with PET-MAD, on its energy's gradient, 6 runs (116 atoms): 3,354 to 4,105 s each on 4 vCPUs (AMD EPYC).", "r²SCAN relaxation of the glass in our DFT code, 6 runs (116 atoms): 348 to 1,095 s each on 16 vCPUs (AMD EPYC, Intel Xeon).", "levels of the glass in our DFT code, once with HSE06 and twice with dielectric-dependent PBE0, 6 runs (116 atoms): 437 to 991 s each on 16 vCPUs (AMD EPYC, Intel Xeon)."]}